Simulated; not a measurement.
{"formula": "Cs2KFeF6", "space_group": "Fm-3m", "property": "surface energy and band edges", "of": {"face": "(1 1 1)", "termination": "half a plane of K, with Cs at 1.31 Å beneath it as cut"}, "method": {"name": "r²SCAN+U (U = 2.5 eV on Fe) on a slab, with HSE06 for the band edges that are marked so", "program": "dft", "known_error": "Magnets with a gap are untested, and on ten faces of other crystals ionisation energies were on average 0.8 eV too low in r²SCAN and 0.4 eV off in HSE06, and up to 1.7 and 1.1 too low. No slab in those tests had a U."}, "notes": ["The slab was started in the crystal's magnetic order, and no other was tried at the face.", "The band edges are the crystal's own, and leave out the face's states in the gap.", "The moments are sizes, for each element's outermost atoms, however deep those lie. Each is within a sphere whose radius is about 0.4 of its atom's shortest bond, so a change in that bond at the face changes the value by that alone.", "The cut leaves half of one plane on each side, and a face that ends in a whole plane can have very different values.", "The cut breaks 16.9 Cs–F (3.21 Å) and 8.5 K–F (2.57 Å) bonds per nm², for the two new faces together.", "With a U, the d or f electrons at a face may have several states, and no other was sought.", "The slab is bare and stoichiometric. A learned potential (PET-OMat) chose its cut and starting positions, from which r²SCAN+U relaxed it, with its middle held. A reconstruction may have been missed.", "The remaining notes are on the crystal's structure and ground state.", "In our tests on five chlorides and bromides, the gap in r²SCAN with a U was up to 1.5 eV too narrow. We have tested no fluoride, whose gap may be several eV too narrow.", "r²SCAN+U can choose the wrong magnetic order, or give one to a crystal that really has none."], "caution": "The crystal's structure or ground state is in some doubt; see the notes after the results.", "structure": {"cell": {"a": 9.044}, "sites": [["Cs", "8c", 0.25, 0.25, 0.25], ["K", "4a", 0, 0, 0], ["Fe", "4b", 0.5, 0.5, 0.5], ["F", "24e", 0.2844, 0, 0]], "relaxed_in": "r²SCAN+U (U = 2.5 eV on Fe)", "starting_structure": "a calculated one from the Materials Project", "slab": {"atoms": 60, "thickness_A": 15.7, "surface_cell": {"a": 6.4, "b": 11.08, "gamma": 90.0}}}, "values": {"surface_energy_J_per_m2": 0.39, "ionisation_energy_eV": 5.36, "electron_affinity_eV": 1.38, "ionisation_energy_hse06_eV": 6.3, "electron_affinity_hse06_eV": 0.98, "gap_at_face_eV": 3.79, "filled_surface_states_above_valence_top_eV": 0.19, "tensile_surface_stress_averaged_over_directions_N_per_m": 0.3, "outer_atoms_move_out_from_slab_middle_A": {"K": -0.13}, "moment_within_spheres_of_topmost_atoms_μB": {"Fe": 4.05}, "their_moment_within_spheres_in_the_crystal_μB": {"Fe": 4.1}}, "ground_state": {"method": "r²SCAN+U", "program": "dft", "energy_above_hull_meV_per_atom": 0, "magnetic_order": "ferromagnetic", "kind_of_order_is_decided_in_this_method": false}, "notes_on_the_results": {"notes": ["The remaining notes are on the crystal's structure and ground state.", "The magnetic order is undecided, since the lowest states are too close to rank with confidence.", "The gap depends on the order: in r²SCAN+U and on the same k-points, another state, with opposed spins and no net moment, has a gap that is 0.09 eV wider."]}, "run_times": {"this_property": ["The learned potential PET-OMat, first guess at the structure, which DFT may not use (10 atoms): 9 s on 4 vCPUs (AMD EPYC).", "The learned potential PET-OMat, screening and relaxations of candidate slabs, 3 runs (at most 96 atoms): from 48 s (1 face) to 2.4 min (7 faces) on 16 vCPUs (AMD EPYC), summing to 5.1 min.", "r²SCAN+U single point, 10 runs (spin-polarised, cell with vacuum): from 24 s (30 atoms, 16 k-points) to 64 s (60 atoms, 8 k-points) on 16 vCPUs (AMD EPYC), summing to 6.5 min.", "r²SCAN+U single point, 6 runs (spin-polarised): from 17 s (10 atoms, 96 k-points) to 50 s (40 atoms, 4 k-points, cell with vacuum) on 4 vCPUs (AMD EPYC), summing to 3.1 min.", "r²SCAN+U relaxation in a fixed cell, 8 runs (spin-polarised, cell with vacuum): from 19 s (30 atoms, 9 k-points, 4 steps) to 61 s (60 atoms, 6 k-points, 5 steps) on 16 vCPUs (AMD EPYC), summing to 5.3 min.", "r²SCAN+U single point with band energies, 4 runs (spin-polarised, cell with vacuum): from 74 s (50 atoms, 16 k-points, bands at 10 k-points) to 1.9 min (60 atoms, 12 k-points, bands at 14 k-points) on 16 vCPUs (AMD EPYC), summing to 6.1 min.", "r²SCAN+U single point with band energies, 2 runs (10 atoms, bands at 1 k-point, spin-polarised): 7 s (3×3×3 k-mesh) and 9 s (4×4×4 k-mesh) on 4 vCPUs (AMD EPYC).", "HSE06 single point with band energies (10 atoms, 3×3×3 k-mesh, bands at 3 k-points, spin-polarised): 12 s on 16 vCPUs (AMD EPYC).", "HSE06 single point, 4 runs (4 k-points, spin-polarised, cell with vacuum): from 53 s (30 atoms) to 2.0 min (40 atoms) on 16 vCPUs (AMD EPYC), summing to 5.3 min.", "Together these used 7.9 vCPU-hours.", "These runs were for 4 cuts of its faces together."]}}